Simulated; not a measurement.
{"formula": "V2Mn3Ga", "space_group": "Cmmm", "property": "magnetocrystalline anisotropy and orbital moments", "method": {"name": "r²SCAN with spin–orbit coupling, in the projected form, by second variation, summed by tetrahedra", "program": "dft", "known_error": "On 20 ferromagnetic metals in our tests, given their measured structures and orders, it had the measured easy direction for 16 and the anisotropy constant within a factor of two for 10, but another order can reverse its sign. r²SCAN has no unique form for spins that can tilt. On 60 random magnets with small cells, in the DFT code but with smearing, older PAW data and coarser k-meshes, the spin–orbit part in its multicollinear form, which we trust less, differed from the projected form's by a median of 21%, and had the other sign for 6. In the projected form, second variation came within 10% of self-consistent runs for 56 of the 58 of those that had both."}, "notes": ["The anisotropy is for 0 K, and includes the dipolar energy. We haven't tested the orbital moments against measurements.", "The remaining notes are on the crystal's structure and ground state.", "r²SCAN can give a metal moments that are too large, or that the real one lacks, and can choose the wrong order.", "r²SCAN's large moments on V or Mn made several metals' volumes over 5% too large in our tests."], "caution": "Some of these results are doubtful; see the notes after them.", "values": {"anisotropy_constant_MJ_per_m3": 0.013, "anisotropy_energy_meV_per_magnetic_atom": 0.0013, "easy_axis": "a", "hard_axis": "c", "direction_is_clear_of_the_k_point_error": false, "spin_magnetisation_T": 0.59, "orbital_moments_μB": {"spins along a": {"V": -0.022, "Mn1": 0.013, "Mn2": 0.009}, "spins along b": {"V": -0.023, "Mn1": 0.01, "Mn2": 0.01}}}, "structure": {"cell": {"a": 4.22, "b": 12.662, "c": 3.073}, "sites": [["V", "4i", 0, 0.3371, 0], ["Mn", "2c", 0.5, 0, 0.5], ["Mn", "4j", 0, 0.1691, 0.5], ["Ga", "2a", 0, 0, 0]], "relaxed_in": "r²SCAN", "starting_structure": "a calculated one from the Alexandria database"}, "ground_state": {"method": "r²SCAN", "program": "dft", "energy_above_hull_meV_per_atom": 3, "magnetic_order": "ferrimagnetic"}, "notes_on_the_results": {"notes": ["In the calculated order, spins are opposed in all of the Mn1–V pairs at 2.57 Å and in all of the Mn2–V pairs at 2.62 Å. An element's sites are numbered as they come in the structure. The real crystal's pattern can be another.", "Spin–orbit coupling is added to the collinear state by second variation. In r²SCAN the spin moments within atomic spheres are V −2.09, Mn1 3.04, Mn2 3.17, Ga −0.09 μB. The magnetic atoms are taken to be those of V, Mn1 and Mn2.", "The easiest direction comes out as a. Spins along b cost 0.0013 meV per magnetic atom more, and along c, the hardest, 0.0090. The barrier between the first two is K = 0.0127 MJ/m³, to within about 0.0075 from the k-points and how they are summed. K is too near its error, so which direction is easier isn't settled.", "In meV per magnetic atom, the energy along b less that along a is made of +0.0015 from spin–orbit coupling in second variation with smearing, −0.0009 from removing the smearing and +0.0007 from the dipolar fields between the atoms (without a sample's shape). Half the change in each element's spin–orbit energy is V +0.0032, Mn −0.0003, Ga −0.0017. That splits what two elements cause together equally between them, and would add up to the first part if second order were exact. The shares leave out what removing the smearing adds, so they are at best a rough guide to which element causes the anisotropy.", "Orbital moments are means over a site's atoms, projected on orthogonalised (Löwdin) atomic orbitals, in second variation, and positive where parallel to the atom's spin.", "The anisotropy field 2|K|/M would be 0.054 T and the hardness 0.21, but no field, magnetic hardness or energy product is given as a value, since K's sign isn't settled.", "The dipolar part is summed over the spin density of the run without spin–orbit coupling. It leaves out each atom's field on itself, taking an atom to be all the points that lie nearest to it. With touching spheres as the atoms, it would be +0.0009 meV per magnetic atom, in place of +0.0007.", "In its projected form, r²SCAN sees the spin density only along the direction that is being tested, so a tilt of the spins away from that direction has no exchange field.", "The finest k-mesh has 3,888 points. The directions' energies are summed on it by tetrahedra, which have no smearing but converge more slowly with the k-mesh. The density, the spin and orbital moments and the elements' shares have a Gaussian smearing of 0.1 eV. The PAW data and the cutoff, of 528 eV, are the defaults of the DFT code."]}, "run_times": {"this_property": ["r²SCAN single point (6 atoms, 486 k-points, spin-polarised): 22 s on 4 vCPUs (Intel Xeon).", "NumPy and SciPy, dipolar sum over the spin density: 4 s on 4 vCPUs (Intel Xeon).", "r²SCAN single point with force-theorem magnetic anisotropy, continued from the converged state (6 atoms, 486 k-points, 3,888-point k-mesh for the non-self-consistent bands, spin-polarised): 3.2 min on 4 vCPUs (Intel Xeon).", "Together these used 15 vCPU-minutes."]}}